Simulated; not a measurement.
{"formula": "CsV3O(PO4)(P2O7)2", "space_group": "Cm", "property": "electric field gradients and quadrupole couplings", "method": {"name": "r²SCAN+U (U = 1 eV on V)", "program": "dft", "known_error": "In our tests on 74 crystals, none a known magnet or with a U, 83 quadrupole couplings lay typically 10% from the measured ones, but small ones can be far off, and in four salts with nearly degenerate d orbitals Fe's Mössbauer splittings were mostly 1.6 to 3 times too large."}, "notes": ["The gradients are for atoms at rest. Vzz is the tensor's principal value of largest size. A coupling is the size of eQVzz/h, for the isotope's tabulated quadrupole moment Q (Stone, IAEA, INDC(NDS)-0833, 2021). A site's number counts its element's sites in the structure's order.", "The gradients are those of the magnetic state, whose order, uneven filling of the orbitals or slight distortion can give a site a gradient or an asymmetry that the structure's symmetry forbids. Where it makes a site's atoms differ, the largest is given. An NQR line leaves out the hyperfine field of that order, which would split it.", "The remaining notes are on the crystal's structure and ground state.", "r²SCAN+U can choose the wrong magnetic order, or give one to a crystal that really has none.", "A U can give moments to a compound with one d electron that really has none, as it does the metal SrVO₃, and VO₂, whose ions really pair."], "caution": "Some of these results are doubtful; see the notes after them.", "values": {"sites": {"Cs": {"Vzz_1e21_V_per_m2": -7.05, "asymmetry": 0.43, "isotope": "133Cs", "quadrupole_coupling_size_MHz": 0.584, "highest_NQR_line_MHz": 0.123}, "V1": {"Vzz_1e21_V_per_m2": 8.36, "asymmetry": 0.8, "Vzz_axis": "at 23° to its shortest bond (to O)", "isotope": "51V", "quadrupole_coupling_size_MHz": 10.5, "highest_NQR_line_MHz": 2.1}, "V2": {"Vzz_1e21_V_per_m2": 6.68, "asymmetry": 0.18, "Vzz_axis": "at 17° to its shortest bond (to O)", "isotope": "51V", "quadrupole_coupling_size_MHz": 8.4, "highest_NQR_line_MHz": 1.79}, "P1": {"Vzz_1e21_V_per_m2": 0.29, "asymmetry": 0.99}, "P2": {"Vzz_1e21_V_per_m2": 4.97, "asymmetry": 0.11}, "P3": {"Vzz_1e21_V_per_m2": 4.43, "asymmetry": 0.25}, "O1": {"Vzz_1e21_V_per_m2": 9.36, "asymmetry": 0.15, "isotope": "17O", "quadrupole_coupling_size_MHz": 5.79, "highest_NQR_line_MHz": 1.73}, "O2": {"Vzz_1e21_V_per_m2": 9.52, "asymmetry": 0.18, "isotope": "17O", "quadrupole_coupling_size_MHz": 5.89, "highest_NQR_line_MHz": 1.76}, "O3": {"Vzz_1e21_V_per_m2": 2.18, "asymmetry": 0.39, "isotope": "17O", "quadrupole_coupling_size_MHz": 1.35, "highest_NQR_line_MHz": 0.394}, "O4": {"Vzz_1e21_V_per_m2": 9.43, "asymmetry": 0.41, "isotope": "17O", "quadrupole_coupling_size_MHz": 5.84, "highest_NQR_line_MHz": 1.7}, "O5": {"Vzz_1e21_V_per_m2": 12.9, "asymmetry": 0.51, "isotope": "17O", "quadrupole_coupling_size_MHz": 7.96, "highest_NQR_line_MHz": 2.28}, "O6": {"Vzz_1e21_V_per_m2": 9.39, "asymmetry": 0.28, "isotope": "17O", "quadrupole_coupling_size_MHz": 5.81, "highest_NQR_line_MHz": 1.72}, "O7": {"Vzz_1e21_V_per_m2": 10.3, "asymmetry": 0.17, "isotope": "17O", "quadrupole_coupling_size_MHz": 6.39, "highest_NQR_line_MHz": 1.91}, "O8": {"Vzz_1e21_V_per_m2": 9.9, "asymmetry": 0.2, "isotope": "17O", "quadrupole_coupling_size_MHz": 6.13, "highest_NQR_line_MHz": 1.83}, "O9": {"Vzz_1e21_V_per_m2": 9.33, "asymmetry": 0.32, "isotope": "17O", "quadrupole_coupling_size_MHz": 5.78, "highest_NQR_line_MHz": 1.7}, "O10": {"Vzz_1e21_V_per_m2": 10.2, "asymmetry": 0.14, "isotope": "17O", "quadrupole_coupling_size_MHz": 6.3, "highest_NQR_line_MHz": 1.88}, "O11": {"Vzz_1e21_V_per_m2": 10.4, "asymmetry": 0.22, "isotope": "17O", "quadrupole_coupling_size_MHz": 6.47, "highest_NQR_line_MHz": 1.92}}}, "structure": {"cell": {"a": 9.317, "b": 14.003, "c": 6.266, "beta": 105.43}, "sites": [["Cs", "2a", -0.0017, 0, 0.0029], ["V", "2a", 0.3333, 0, 0.6806], ["V", "4b", 0.2282, 0.376, 0.346], ["P", "2a", 0.4269, 0, 0.2213], ["P", "4b", 0.0953, 0.1845, 0.524], ["P", "4b", 0.1336, 0.3544, 0.7978], ["O", "2a", 0.3216, 0, 0.3743], ["O", "2a", 0.3257, 0, 0.9823], ["O", "2a", 0.7722, 0, 0.3402], ["O", "4b", 0.0211, 0.4096, 0.2629], ["O", "4b", 0.095, 0.2449, 0.7407], ["O", "4b", 0.1721, 0.2434, 0.3825], ["O", "4b", 0.1758, 0.0939, 0.6164], ["O", "4b", 0.2209, 0.3568, 0.0379], ["O", "4b", 0.2366, 0.3883, 0.6611], ["O", "4b", 0.436, 0.337, 0.4035], ["O", "4b", 0.4842, 0.0961, 0.7484]], "relaxed_in": "r²SCAN+U (U = 1 eV on V)", "starting_structure": "a guess, made by putting other elements into another crystal's structure, and relaxing or resizing it with learned potentials"}, "ground_state": {"method": "r²SCAN+U", "program": "dft", "energy_above_hull_meV_per_atom": 0, "magnetic_order": "ferromagnetic"}, "notes_on_the_results": {"notes": ["By Löwdin's projections, V1's d orbitals hold 3.02 electrons, and dxy + dx²−y² − (dxz + dyz)/2 − dz² is +0.56, with z along the axis of Vzz; V2's d orbitals hold 3.06 electrons, and dxy + dx²−y² − (dxz + dyz)/2 − dz² is +0.54, with z along the axis of Vzz. These counts move charge from anions to cations, so they compare only between sites with like neighbours, and to about 0.03 electron. A positive imbalance makes Vzz more positive, but uneven p orbitals, which aren't counted, often outweigh it.", "Where the asymmetry is near 1, Vzz's sign and axis say little.", "The remaining notes are on the crystal's structure and ground state.", "The electrons with a U may settle in several states, and this is the lowest that a search found in this cell."]}, "run_times": {"this_property": ["r²SCAN+U single point with electric field gradients (28 atoms, 96 k-points, spin-polarised): 65 s on 16 vCPUs (AMD EPYC).", "r²SCAN+U single point (28 atoms, 96 k-points, spin-polarised): 2.5 min on 16 vCPUs (Intel Xeon).", "Together these used 58 vCPU-minutes."]}}